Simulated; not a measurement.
{"formula": "Nb6Mo5Rh", "space_group": "Immm", "property": "plasma frequency and Fermi velocity", "method": {"name": "r²SCAN", "program": "The DFT code and BoltzTraP2 26.3.1", "known_error": "In our tests on 28 metals, its plasma frequencies missed the measured ones by 13% in the median and were mostly too high, most of all in the magnets Fe and FeSn, at 1.7 and 2.6 times the measured."}, "notes": ["BoltzTraP2 interpolated the bands from 9786 irreducible k-points. The sums over the Fermi surface are at 300 K, without spin–orbit coupling. The plasma frequency is Drude's, unscreened. All electrons are taken to have one mean free path λ, which isn't calculated. Correlations that make electrons heavier are left out."], "values": {"plasma_frequency_eV": 5.41, "rms_fermi_velocity_1e5_m_per_s": 5.74, "resistivity_times_mean_free_path_1e-16_ohm_m2": 10.4, "lowest_plasma_frequency_eV": 5.03, "highest_plasma_frequency_eV": 5.82, "resistivity_times_mean_free_path_along_best_axis_1e-16_ohm_m2": 9.46, "resistivity_times_mean_free_path_along_worst_axis_1e-16_ohm_m2": 11.5}, "structure": {"cell": {"a": 4.539, "b": 6.414, "c": 13.634}, "sites": [["Nb", "4g", 0, 0.2464, 0], ["Nb", "8l", 0, 0.2517, 0.3324], ["Mo", "2b", 0, 0.5, 0.5], ["Mo", "4i", 0, 0, 0.1668], ["Mo", "4j", 0.5, 0, 0.3359], ["Rh", "2c", 0.5, 0.5, 0]], "relaxed_in": "r²SCAN", "starting_structure": "a calculated one from the Alexandria database"}, "ground_state": {"method": "r²SCAN", "program": "dft", "energy_above_hull_meV_per_atom": 0, "magnetic_order": "none"}, "notes_on_the_results": {"notes": ["The plasma frequency is 5.82 eV along b, 5.35 along c and 5.03 along a, with a root mean square of 5.41. On their own k-mesh, these sums have 0.56 states per eV and atom at the Fermi level.", "The resistivity times λ is 9.46 × 10⁻¹⁶ Ω m² along b, 10.6 along c and 11.5 along a, with a harmonic mean of 10.4."]}, "run_times": {"this_property": ["r²SCAN single point with band energies, 22 runs (12 atoms, 240 k-points): from 10 s (bands at 77 k-points) to 42 s (bands at 1,087 k-points) on 16 vCPUs, summing to 10 min.", "BoltzTraP2, band interpolation and Boltzmann transport, 4 runs (12 atoms): from 7 s (8 bands, 77 irreducible k-points) to 12 s (9 bands, 1,178 irreducible k-points) on 4 vCPUs (AMD EPYC), summing to 34 s.", "BoltzTraP2, band interpolation and Boltzmann transport, 2 runs (12 atoms, 9 bands): 65 s (3,306 irreducible k-points) and 6.2 min (9,786 irreducible k-points) on 32 vCPUs (AMD EPYC).", "Together these used 6.7 vCPU-hours."]}}